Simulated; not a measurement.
{"material": "amorphous Zr₁O₁.₇₁N₀.₁₉ on 3C-SiC", "family": "amorphous insulators on silicon, germanium and other cubic channels", "design": {"channel": "3C-SiC", "host": "Zr", "guest": null, "share": 0.2, "nitrogen": 0.1}, "what": "one periodic stack of amorphous Zr₁O₁.₇₁N₀.₁₉ and 3C-SiC(001), with two interfaces", "formula": "Zr28C60N8O64Si70", "method": "A stack is periodic, with two abrupt interfaces on 3C-SiC(001), and has no native oxide, interlayer, hydrogen or fixed charge. Both of the channel's faces end in Si. The insulator has just enough extra anions to take the electrons of the faces' cut bonds. The insulator was melted and quenched between the faces by the learned potential PET-MAD, with every mass set to 25 u, under restraints that keep the channel whole, its back bonds free of anions, the anions apart and the film unpolarised. Then r²SCAN relaxed it for up to about eight steps at one k-point, with the channel's inner planes held, and lined up the two sides by the potentials at their atoms. The insulator's edges are medians over 6 cells of the glass alone, which PET-MAD quenched and r²SCAN relaxed. They are from PBE0 with 1/ε∞ of exact exchange, in one snapshot of PET-MAD's zero-point and 300 K vibrations. The channel's edges are HSE06's at r²SCAN's lattice, with the valence edge raised as spin–orbit coupling raises r²SCAN's. The code is our DFT code, but for the channel's lattice and spin–orbit shift and the glass's ε∞, which are VASP's.", "check_against_measurements": {"summary": "This method failed its check, against internal photoemission from one group on 12 channels and photoemission from seven groups on silicon. Between channels, a change in the insulator's conduction edge over the channel's valence edge was 0.68 eV off (root mean square), where 0.5 was allowed and predicting no change gives 0.70. A change of insulator was 0.69 eV off for electrons, against 0.64, and 0.87 for holes, against 0.92. Without silica, both were about twice as far off as predicting no change. Against internal photoemission, the conduction edges of insulators other than silica lay 0.5 eV too low on silicon, on average, and 0.5 eV too high on germanium. Barriers for holes were 0.7 eV too high on average, and Al₂O₃'s and HfO₂'s on silicon 0.9 to 2.3 eV too high. Nine of the alloy channels weren't compared, SiGe among them. The channel's gap, which the barrier for electrons subtracts, is unchecked, as are the density, the permittivity and the bonds.", "properties": {}}, "caveats": ["The potential feels no long-range field, and it sets where the ions near the interface end up, and so the interface's dipole. Melting eight pairs again in r²SCAN moved their mean barriers by up to 0.7 eV, and the standard errors leave that out.", "A stack has a gap if r²SCAN gives it over 0.3 eV at its one k-point. The others are averaged in, and the mean is unsound if they are the majority.", "By our own rule, a cell is partly crystallised if its cations' strongest Bragg peak is over half a perfect crystal's. Glassy ones have 0.15 to 0.4 of it, and some lie between.", "The hybrid's gaps of these glasses can miss those of real films by about 2 eV either way. Silica's is 9.9 eV against a measured 8.9 (Afanas'ev and Stesmans, 2000)."], "this_stack": {"electron_barrier_ev": 2.179, "hole_barrier_ev": 0.342, "r2scan_gap_at_one_k_point_ev": 1.882}, "mean_of_all_stacks": {"electron_barrier_ev": 1.655, "hole_barrier_ev": 0.86, "percent_with_a_gap": 100.0}, "partly_crystallised": false, "strongest_bragg_peak_of_the_cations": 0.434, "mean_atom_of_the_channel_faces": {"bonds_to_insulator_anions": 2.05, "bonds_to_insulator_cations": 0.0, "bonds_along_the_face": 0.0, "share_with_under_four_bonds": 0.0}, "largest_force_left_ev_angstrom": 0.102, "quench_ps": 13.8, "structure_from_learned_potential": {"lattice_angstrom": [[8.708, 4.354, 0.0], [-4.354, 8.708, 0.0], [0.0, 0.0, 29.453]], "sites_fractional": [["Si", 0.9708, 0.9996, 0.4474], ["Si", 0.3305, 0.1066, 0.4456], ["Si", 0.2082, 0.3975, 0.4404], ["Si", 0.4887, 0.4952, 0.4385], ["Si", 0.4086, 0.8036, 0.4368], ["Si", 0.6843, 0.8971, 0.4378], ["Si", 0.6114, 0.2019, 0.4382], ["Si", 0.9004, 0.3169, 0.4564], ["Si", 0.7711, 0.6033, 0.4487], ["Si", 0.1301, 0.7067, 0.4429], ["C", 0.2596, 0.2459, 0.4066], ["C", 0.3536, 0.9559, 0.4055], ["C", 0.4473, 0.6487, 0.4036], ["C", 0.5521, 0.3509, 0.404], ["C", 0.6495, 0.0497, 0.4029], ["C", 0.7445, 0.7465, 0.406], ["C", 0.8513, 0.4577, 0.4129], ["C", 0.9475, 0.1544, 0.4109], ["C", 0.0495, 0.8531, 0.4107], ["C", 0.1576, 0.5511, 0.4059], ["Si", 0.0993, 0.1983, 0.372], ["Si", 0.1985, 0.9045, 0.3703], ["Si", 0.2996, 0.5995, 0.3672], ["Si", 0.4023, 0.2988, 0.368], ["Si", 0.5004, 0.0018, 0.3672], ["Si", 0.5997, 0.6982, 0.3677], ["Si", 0.7057, 0.4028, 0.3702], ["Si", 0.8044, 0.1023, 0.3697], ["Si", 0.8999, 0.7983, 0.3706], ["Si", 0.999, 0.5023, 0.3717], ["C", 0.15, 0.05, 0.3326], ["C", 0.45, 0.15, 0.3326], ["C", 0.35, 0.45, 0.3326], ["C", 0.65, 0.55, 0.3326], ["C", 0.55, 0.85, 0.3326], ["C", 0.85, 0.95, 0.3326], ["C", 0.75, 0.25, 0.3326], ["C", 0.05, 0.35, 0.3326], ["C", 0.95, 0.65, 0.3326], ["C", 0.25, 0.75, 0.3326], ["Si", 0.0, 0.0, 0.2957], ["Si", 0.3, 0.1, 0.2957], ["Si", 0.2, 0.4, 0.2957], ["Si", 0.5, 0.5, 0.2957], ["Si", 0.4, 0.8, 0.2957], ["Si", 0.7, 0.9, 0.2957], ["Si", 0.6, 0.2, 0.2957], ["Si", 0.9, 0.3, 0.2957], ["Si", 0.8, 0.6, 0.2957], ["Si", 0.1, 0.7, 0.2957], ["C", 0.25, 0.25, 0.2587], ["C", 0.35, 0.95, 0.2587], ["C", 0.45, 0.65, 0.2587], ["C", 0.55, 0.35, 0.2587], ["C", 0.65, 0.05, 0.2587], ["C", 0.75, 0.75, 0.2587], ["C", 0.85, 0.45, 0.2587], ["C", 0.95, 0.15, 0.2587], ["C", 0.05, 0.85, 0.2587], ["C", 0.15, 0.55, 0.2587], ["Si", 0.1, 0.2, 0.2217], ["Si", 0.2, 0.9, 0.2217], ["Si", 0.3, 0.6, 0.2217], ["Si", 0.4, 0.3, 0.2217], ["Si", 0.5, 1.0, 0.2217], ["Si", 0.6, 0.7, 0.2217], ["Si", 0.7, 0.4, 0.2217], ["Si", 0.8, 0.1, 0.2217], ["Si", 0.9, 0.8, 0.2217], ["Si", 1.0, 0.5, 0.2217], ["C", 0.15, 0.05, 0.1848], ["C", 0.45, 0.15, 0.1848], ["C", 0.35, 0.45, 0.1848], ["C", 0.65, 0.55, 0.1848], ["C", 0.55, 0.85, 0.1848], ["C", 0.85, 0.95, 0.1848], ["C", 0.75, 0.25, 0.1848], ["C", 0.05, 0.35, 0.1848], ["C", 0.95, 0.65, 0.1848], ["C", 0.25, 0.75, 0.1848], ["Si", 0.0, 0.0, 0.1478], ["Si", 0.3, 0.1, 0.1478], ["Si", 0.2, 0.4, 0.1478], ["Si", 0.5, 0.5, 0.1478], ["Si", 0.4, 0.8, 0.1478], ["Si", 0.7, 0.9, 0.1478], ["Si", 0.6, 0.2, 0.1478], ["Si", 0.9, 0.3, 0.1478], ["Si", 0.8, 0.6, 0.1478], ["Si", 0.1, 0.7, 0.1478], ["C", 0.25, 0.25, 0.1109], ["C", 0.35, 0.95, 0.1109], ["C", 0.45, 0.65, 0.1109], ["C", 0.55, 0.35, 0.1109], ["C", 0.65, 0.05, 0.1109], ["C", 0.75, 0.75, 0.1109], ["C", 0.85, 0.45, 0.1109], ["C", 0.95, 0.15, 0.1109], ["C", 0.05, 0.85, 0.1109], ["C", 0.15, 0.55, 0.1109], ["Si", 0.098, 0.2021, 0.0751], ["Si", 0.194, 0.8999, 0.0719], ["Si", 0.3011, 0.602, 0.0711], ["Si", 0.4024, 0.3002, 0.0749], ["Si", 0.4979, 0.997, 0.0745], ["Si", 0.5954, 0.6973, 0.0724], ["Si", 0.6995, 0.3998, 0.0747], ["Si", 0.8009, 0.1004, 0.0751], ["Si", 0.9031, 0.8011, 0.0727], ["Si", 0.0006, 0.5024, 0.0743], ["C", 0.1434, 0.0565, 0.0365], ["C", 0.4506, 0.1484, 0.0394], ["C", 0.3592, 0.4473, 0.035], ["C", 0.6483, 0.5464, 0.0348], ["C", 0.5399, 0.8457, 0.0339], ["C", 0.8506, 0.9535, 0.0362], ["C", 0.7509, 0.2498, 0.0387], ["C", 0.0501, 0.3526, 0.0383], ["C", 0.9516, 0.6498, 0.034], ["C", 0.2386, 0.7517, 0.031], ["Si", 0.9909, 0.0311, 0.9977], ["Si", 0.297, 0.1124, 0.0036], ["Si", 0.2061, 0.3888, 0.0032], ["Si", 0.5157, 0.4664, 0.9951], ["Si", 0.376, 0.8273, 0.9937], ["Si", 0.6952, 0.901, 0.0037], ["Si", 0.6047, 0.1834, 0.004], ["Si", 0.8957, 0.3135, 0.0028], ["Si", 0.799, 0.5988, 0.001], ["Si", 0.0969, 0.667, 0.9899], ["O", 0.4475, 0.7205, 0.6945], ["N", 0.8408, 0.9739, 0.6175], ["Zr", 0.3676, 0.4407, 0.5607], ["N", 0.8652, 0.7089, 0.8616], ["Zr", 0.7887, 0.3249, 0.7163], ["O", 0.3493, 0.0005, 0.7164], ["O", 0.7514, 0.7574, 0.972], ["O", 0.1865, 0.7384, 0.5667], ["O", 0.3513, 0.4481, 0.4697], ["O", 0.1626, 0.4319, 0.5441], ["N", 0.9585, 0.4397, 0.6956], ["O", 0.6712, 0.2847, 0.8374], ["O", 0.0838, 0.3238, 0.4684], ["O", 0.4158, 0.9122, 0.5993], ["Zr", 0.7496, 0.3138, 0.5608], ["N", 0.8738, 0.7206, 0.6784], ["O", 0.9363, 0.7868, 0.5663], ["O", 0.4104, 0.4547, 0.7546], ["Zr", 0.9989, 0.5848, 0.5457], ["O", 0.8083, 0.4472, 0.7725], ["Zr", 0.6436, 0.6609, 0.5494], ["O", 0.0636, 0.5465, 0.8051], ["N", 0.659, 0.5034, 0.693], ["Zr", 0.283, 0.8904, 0.544], ["O", 0.9292, 0.1752, 0.5621], ["O", 0.1068, 0.2676, 0.6184], ["Zr", 0.8172, 0.5378, 0.6424], ["O", 0.0685, 0.8672, 0.7456], ["O", 0.1644, 0.5189, 0.9719], ["O", 0.3448, 0.9828, 0.9738], ["O", 0.6186, 0.6828, 0.6198], ["Zr", 0.424, 0.6338, 0.8955], ["O", 0.6678, 0.1219, 0.5621], ["O", 0.2105, 0.7665, 0.657], ["O", 0.0542, 0.6431, 0.4843], ["O", 0.018, 0.9386, 0.954], ["Zr", 0.3989, 0.7106, 0.6269], ["O", 0.6375, 0.9169, 0.6822], ["O", 0.0215, 0.6882, 0.9391], ["O", 0.4506, 0.4973, 0.8396], ["Zr", 0.6183, 0.9919, 0.6142], ["Zr", 0.6576, 0.7123, 0.7118], ["O", 0.0183, 0.0303, 0.4991], ["Zr", 0.0159, 0.5583, 0.8742], ["Zr", 0.4709, 0.3738, 0.6949], ["O", 0.8031, 0.5348, 0.5729], ["Zr", 0.5949, 0.4292, 0.7941], ["O", 0.2257, 0.5982, 0.8699], ["O", 0.8874, 0.3942, 0.5086], ["O", 0.6171, 0.5482, 0.4686], ["O", 0.8114, 0.0042, 0.8804], ["Zr", 0.2569, 0.8139, 0.7243], ["O", 0.6632, 0.8676, 0.5521], ["Zr", 0.9623, 0.5971, 0.7456], ["O", 0.8473, 0.4552, 0.9739], ["O", 0.2749, 0.7701, 0.4694], ["N", 0.2747, 0.2952, 0.6856], ["O", 0.4342, 0.6601, 0.5523], ["O", 0.56, 0.3142, 0.9739], ["O", 0.03, 0.572, 0.6171], ["O", 0.1692, 0.0252, 0.5768], ["N", 0.7872, 0.3142, 0.6317], ["O", 0.3228, 0.748, 0.7855], ["O", 0.4777, 0.159, 0.467], ["O", 0.8152, 0.9441, 0.4683], ["O", 0.5014, 0.1421, 0.6544], ["Zr", 0.1477, 0.4544, 0.6658], ["O", 0.7427, 0.2396, 0.4695], ["O", 0.8304, 0.7619, 0.7634], ["O", 0.5711, 0.4226, 0.5493], ["O", 0.0938, 0.0178, 0.6613], ["O", 0.6534, 0.0423, 0.975], ["Zr", 0.0078, 0.818, 0.6333], ["O", 0.2609, 0.0688, 0.4937], ["Zr", 0.2782, 0.5619, 0.7981], ["O", 0.1725, 0.589, 0.7253], ["O", 0.3584, 0.75, 0.9466], ["O", 0.9392, 0.1783, 0.9732], ["O", 0.6098, 0.6466, 0.7803], ["O", 0.2507, 0.2502, 0.9745], ["Zr", 0.874, 0.8398, 0.9149], ["O", 0.331, 0.2405, 0.5746], ["O", 0.5447, 0.8489, 0.4667], ["O", 0.8493, 0.1215, 0.7048], ["N", 0.5893, 0.2581, 0.7392], ["Zr", 0.694, 0.788, 0.8213], ["O", 0.9518, 0.3639, 0.8758], ["O", 0.9197, 0.114, 0.7974], ["O", 0.6656, 0.9555, 0.7745], ["Zr", 0.5448, 0.0532, 0.7235], ["Zr", 0.8421, 0.1995, 0.8535], ["Zr", 0.851, 0.9704, 0.5465], ["O", 0.3512, 0.5022, 0.6274], ["Zr", 0.2715, 0.1321, 0.6437], ["O", 0.5166, 0.5423, 0.947], ["O", 0.5556, 0.7671, 0.8694], ["Zr", 0.9338, 0.1522, 0.6376], ["O", 0.8082, 0.6686, 0.4977], ["Zr", 0.1332, 0.2099, 0.5432], ["Zr", 0.8942, 0.9712, 0.7509]]}, "structure_after_r2scan": {"lattice_angstrom": [[8.708, 4.354, 0.0], [-4.354, 8.708, 0.0], [0.0, 0.0, 29.453]], "sites_fractional": [["Si", 0.9716, 0.9983, 0.4474], ["Si", 0.3299, 0.1073, 0.4454], ["Si", 0.2081, 0.3973, 0.4404], ["Si", 0.4884, 0.4953, 0.4388], ["Si", 0.4084, 0.8042, 0.4376], ["Si", 0.6848, 0.8972, 0.4384], ["Si", 0.6106, 0.2014, 0.4385], ["Si", 0.8988, 0.3138, 0.457], ["Si", 0.77, 0.6006, 0.449], ["Si", 0.1302, 0.7058, 0.4445], ["C", 0.2593, 0.2464, 0.4065], ["C", 0.3535, 0.9556, 0.4055], ["C", 0.4468, 0.649, 0.404], ["C", 0.552, 0.3511, 0.4042], ["C", 0.6498, 0.0493, 0.4032], ["C", 0.7441, 0.7456, 0.4067], ["C", 0.8508, 0.4566, 0.4135], ["C", 0.9476, 0.1529, 0.4109], ["C", 0.0498, 0.8514, 0.4112], ["C", 0.1573, 0.5517, 0.4065], ["Si", 0.0992, 0.1981, 0.3721], ["Si", 0.1987, 0.9037, 0.3706], ["Si", 0.2993, 0.5997, 0.3675], ["Si", 0.4025, 0.2987, 0.3681], ["Si", 0.5004, 0.0019, 0.3676], ["Si", 0.5995, 0.698, 0.3681], ["Si", 0.7053, 0.4027, 0.3706], ["Si", 0.8042, 0.1016, 0.3699], ["Si", 0.8997, 0.7978, 0.3711], ["Si", 0.999, 0.5022, 0.3722], ["C", 0.15, 0.05, 0.3326], ["C", 0.45, 0.15, 0.3326], ["C", 0.35, 0.45, 0.3326], ["C", 0.65, 0.55, 0.3326], ["C", 0.55, 0.85, 0.3326], ["C", 0.85, 0.95, 0.3326], ["C", 0.75, 0.25, 0.3326], ["C", 0.05, 0.35, 0.3326], ["C", 0.95, 0.65, 0.3326], ["C", 0.25, 0.75, 0.3326], ["Si", 0.0, 0.0, 0.2957], ["Si", 0.3, 0.1, 0.2957], ["Si", 0.2, 0.4, 0.2957], ["Si", 0.5, 0.5, 0.2957], ["Si", 0.4, 0.8, 0.2957], ["Si", 0.7, 0.9, 0.2957], ["Si", 0.6, 0.2, 0.2957], ["Si", 0.9, 0.3, 0.2957], ["Si", 0.8, 0.6, 0.2957], ["Si", 0.1, 0.7, 0.2957], ["C", 0.25, 0.25, 0.2587], ["C", 0.35, 0.95, 0.2587], ["C", 0.45, 0.65, 0.2587], ["C", 0.55, 0.35, 0.2587], ["C", 0.65, 0.05, 0.2587], ["C", 0.75, 0.75, 0.2587], ["C", 0.85, 0.45, 0.2587], ["C", 0.95, 0.15, 0.2587], ["C", 0.05, 0.85, 0.2587], ["C", 0.15, 0.55, 0.2587], ["Si", 0.1, 0.2, 0.2217], ["Si", 0.2, 0.9, 0.2217], ["Si", 0.3, 0.6, 0.2217], ["Si", 0.4, 0.3, 0.2217], ["Si", 0.5, 1.0, 0.2217], ["Si", 0.6, 0.7, 0.2217], ["Si", 0.7, 0.4, 0.2217], ["Si", 0.8, 0.1, 0.2217], ["Si", 0.9, 0.8, 0.2217], ["Si", 1.0, 0.5, 0.2217], ["C", 0.15, 0.05, 0.1848], ["C", 0.45, 0.15, 0.1848], ["C", 0.35, 0.45, 0.1848], ["C", 0.65, 0.55, 0.1848], ["C", 0.55, 0.85, 0.1848], ["C", 0.85, 0.95, 0.1848], ["C", 0.75, 0.25, 0.1848], ["C", 0.05, 0.35, 0.1848], ["C", 0.95, 0.65, 0.1848], ["C", 0.25, 0.75, 0.1848], ["Si", 0.0, 0.0, 0.1478], ["Si", 0.3, 0.1, 0.1478], ["Si", 0.2, 0.4, 0.1478], ["Si", 0.5, 0.5, 0.1478], ["Si", 0.4, 0.8, 0.1478], ["Si", 0.7, 0.9, 0.1478], ["Si", 0.6, 0.2, 0.1478], ["Si", 0.9, 0.3, 0.1478], ["Si", 0.8, 0.6, 0.1478], ["Si", 0.1, 0.7, 0.1478], ["C", 0.25, 0.25, 0.1109], ["C", 0.35, 0.95, 0.1109], ["C", 0.45, 0.65, 0.1109], ["C", 0.55, 0.35, 0.1109], ["C", 0.65, 0.05, 0.1109], ["C", 0.75, 0.75, 0.1109], ["C", 0.85, 0.45, 0.1109], ["C", 0.95, 0.15, 0.1109], ["C", 0.05, 0.85, 0.1109], ["C", 0.15, 0.55, 0.1109], ["Si", 0.0982, 0.2017, 0.0752], ["Si", 0.1952, 0.8992, 0.072], ["Si", 0.3011, 0.6017, 0.071], ["Si", 0.4028, 0.2998, 0.0748], ["Si", 0.4978, 0.9962, 0.0743], ["Si", 0.5957, 0.6972, 0.0724], ["Si", 0.6997, 0.3995, 0.0745], ["Si", 0.8009, 0.0999, 0.075], ["Si", 0.903, 0.8005, 0.0728], ["Si", 0.0007, 0.5024, 0.0741], ["C", 0.1447, 0.0558, 0.0376], ["C", 0.4503, 0.1478, 0.0399], ["C", 0.3593, 0.4468, 0.0357], ["C", 0.6487, 0.5464, 0.0355], ["C", 0.5401, 0.8447, 0.0342], ["C", 0.8501, 0.9526, 0.0369], ["C", 0.751, 0.2489, 0.0391], ["C", 0.0504, 0.3519, 0.0388], ["C", 0.9517, 0.65, 0.0345], ["C", 0.2396, 0.7511, 0.0313], ["Si", 0.9929, 0.027, 0.9993], ["Si", 0.297, 0.1109, 0.0041], ["Si", 0.2062, 0.3886, 0.0039], ["Si", 0.5157, 0.4673, 0.9958], ["Si", 0.3764, 0.8247, 0.9933], ["Si", 0.6954, 0.9002, 0.0041], ["Si", 0.6042, 0.1835, 0.0045], ["Si", 0.8968, 0.3103, 0.0033], ["Si", 0.7996, 0.5977, 0.0014], ["Si", 0.0973, 0.6691, 0.9902], ["O", 0.453, 0.7206, 0.6944], ["N", 0.8599, 0.9516, 0.619], ["Zr", 0.3718, 0.4377, 0.5588], ["N", 0.873, 0.7094, 0.8615], ["Zr", 0.8112, 0.3042, 0.7183], ["O", 0.3717, 0.9754, 0.7386], ["O", 0.7528, 0.7569, 0.973], ["O", 0.2113, 0.7532, 0.5789], ["O", 0.3514, 0.4469, 0.47], ["O", 0.1635, 0.4276, 0.5435], ["N", 0.9756, 0.4302, 0.6971], ["O", 0.6828, 0.2775, 0.8391], ["O", 0.082, 0.3252, 0.4678], ["O", 0.4178, 0.9226, 0.6002], ["Zr", 0.7485, 0.2916, 0.5667], ["N", 0.8792, 0.7014, 0.6775], ["O", 0.9557, 0.773, 0.5639], ["O", 0.4241, 0.4265, 0.7559], ["Zr", 0.9901, 0.564, 0.5443], ["O", 0.8203, 0.4379, 0.7722], ["Zr", 0.6458, 0.6506, 0.551], ["O", 0.0695, 0.5336, 0.807], ["N", 0.6645, 0.4883, 0.6903], ["Zr", 0.2904, 0.8993, 0.5449], ["O", 0.9303, 0.1626, 0.5645], ["O", 0.1126, 0.2626, 0.6174], ["Zr", 0.8407, 0.5136, 0.6456], ["O", 0.0747, 0.8358, 0.7485], ["O", 0.1659, 0.52, 0.9737], ["O", 0.3449, 0.9812, 0.9747], ["O", 0.6093, 0.7189, 0.6198], ["Zr", 0.4292, 0.6289, 0.8947], ["O", 0.6722, 0.102, 0.5688], ["O", 0.2089, 0.7378, 0.6644], ["O", 0.0636, 0.6419, 0.4877], ["O", 0.0257, 0.9253, 0.9586], ["Zr", 0.3877, 0.7113, 0.6258], ["O", 0.6603, 0.9085, 0.6879], ["O", 0.0211, 0.6824, 0.9394], ["O", 0.4629, 0.4857, 0.8412], ["Zr", 0.6361, 0.9522, 0.6181], ["Zr", 0.6645, 0.6939, 0.71], ["O", 0.0194, 0.0294, 0.4989], ["Zr", 0.0235, 0.5524, 0.8749], ["Zr", 0.4913, 0.3442, 0.6945], ["O", 0.7982, 0.5243, 0.5775], ["Zr", 0.6068, 0.4161, 0.7942], ["O", 0.2325, 0.5796, 0.872], ["O", 0.8908, 0.3786, 0.5121], ["O", 0.6154, 0.5469, 0.4698], ["O", 0.8275, 0.0134, 0.8875], ["Zr", 0.274, 0.7957, 0.7307], ["O", 0.6791, 0.8546, 0.5505], ["Zr", 0.9765, 0.5894, 0.747], ["O", 0.8476, 0.4526, 0.9754], ["O", 0.2757, 0.7717, 0.4705], ["N", 0.2893, 0.2905, 0.6825], ["O", 0.4386, 0.6519, 0.5517], ["O", 0.5589, 0.3148, 0.9752], ["O", 0.039, 0.561, 0.615], ["O", 0.1689, 0.0281, 0.5749], ["N", 0.799, 0.2896, 0.6367], ["O", 0.3305, 0.7203, 0.7911], ["O", 0.477, 0.1587, 0.4672], ["O", 0.8175, 0.94, 0.4687], ["O", 0.5026, 0.1253, 0.6619], ["Zr", 0.1675, 0.4519, 0.6669], ["O", 0.742, 0.2376, 0.4698], ["O", 0.8332, 0.747, 0.7618], ["O", 0.5751, 0.4101, 0.5532], ["O", 0.1256, 0.0067, 0.6598], ["O", 0.6518, 0.0421, 0.9765], ["Zr", 0.0226, 0.794, 0.6321], ["O", 0.2593, 0.0724, 0.4934], ["Zr", 0.2867, 0.5322, 0.799], ["O", 0.1899, 0.5664, 0.7301], ["O", 0.3597, 0.7471, 0.9463], ["O", 0.9419, 0.1736, 0.975], ["O", 0.6141, 0.6325, 0.7793], ["O", 0.2508, 0.2494, 0.9759], ["Zr", 0.8801, 0.8379, 0.9154], ["O", 0.3347, 0.2363, 0.5724], ["O", 0.5452, 0.8496, 0.4671], ["O", 0.8864, 0.1074, 0.7073], ["N", 0.6145, 0.2424, 0.7412], ["Zr", 0.6992, 0.7729, 0.8204], ["O", 0.9612, 0.3587, 0.8784], ["O", 0.936, 0.0978, 0.8002], ["O", 0.6863, 0.9506, 0.7809], ["Zr", 0.5585, 0.0373, 0.7298], ["Zr", 0.8557, 0.1945, 0.8542], ["Zr", 0.863, 0.9553, 0.5472], ["O", 0.3549, 0.5017, 0.6249], ["Zr", 0.2871, 0.1305, 0.6368], ["O", 0.5198, 0.5446, 0.9482], ["O", 0.5653, 0.7606, 0.8706], ["Zr", 0.9552, 0.1314, 0.6387], ["O", 0.813, 0.6518, 0.4992], ["Zr", 0.1276, 0.2119, 0.5418], ["Zr", 0.9078, 0.9541, 0.7538]]}, "definitions": "The barrier for holes is the channel's valence edge less the insulator's, and that for electrons is the insulator's conduction edge less the channel's. By our own rule, the glass's valence edge passes over one filled level for every 20 anions, which in oxides usually puts it 0.2 to 0.7 eV under the highest, and with nitrogen can put it further. Its conduction edge passes over up to as many empty levels that are spread over fewer than ten atoms.", "run_times": ["r²SCAN and HSE06 on the channel's crystal in our DFT code (8 atoms): 9 s on 16 vCPUs (AMD EPYC).", "melt, quench and vibrations of the glass with PET-MAD, 6 runs (99 atoms): 1,173 to 2,043 s each on 4 vCPUs (AMD EPYC, Intel Xeon).", "r²SCAN relaxation of the glass in our DFT code, 6 runs (99 atoms): 108 to 392 s each on 16 vCPUs (AMD EPYC).", "levels of the glass in our DFT code, once with HSE06 and twice with dielectric-dependent PBE0, 6 runs (99 atoms): 217 to 528 s each on 16 vCPUs (AMD EPYC, Intel Xeon).", "melt and quench of the insulator on the channel with PET-MAD, 10 runs (230 atoms): 842 to 1,362 s each on 16 vCPUs (AMD EPYC).", "r²SCAN relaxation of the stack in our DFT code, 10 runs (230 atoms): 89 to 198 s each on 16 vCPUs (AMD EPYC, Intel Xeon)."]}